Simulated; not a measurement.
{"formula": "Ca3GaN3", "space_group": "Cmce", "property": "effective masses", "method": {"name": "r²SCAN without spin–orbit coupling or phonons, as the bare bands' conductivity masses, averaged over each edge's carriers at 300 K", "program": "The DFT code and BoltzTraP2 26.3.1", "known_error": "In our tests against HSE06 with spin–orbit coupling, r²SCAN's mean masses were 8% off for the electrons of 12 semiconductors and 13% off for the holes of nine, which were mostly too light."}, "notes": ["A carrier's mass is the harmonic mean over directions.", "The distance to the next band is the least at one k-point, among the states within 0.1 eV of the edge.", "Coordinates of k are in the reciprocal axes of the conventional cell.", "The remaining notes are on the crystal's structure and ground state.", "The gap in r²SCAN is typically 20 to 30% too narrow, by our tests."], "caution": "The crystal's structure or ground state is in some doubt; see the notes after the results.", "values": {"electron_mass_mₑ": 1.1, "electron_masses_by_direction_mₑ": {"along c": 0.67, "along b": 0.9, "along a": 5.4}, "electron_density_of_states_mass_mₑ": 1.4, "effective_density_of_conduction_states_at_300_K_per_cm3": 4.2e+19, "conduction_bottom_at": "Γ", "distance_to_the_next_conduction_band_eV": 0.29, "hole_mass_mₑ": 2.2, "hole_masses_by_direction_mₑ": {"along c": 1.0, "along b": 4.1, "along a": 5.6}, "hole_density_of_states_mass_mₑ": 2.9, "effective_density_of_valence_states_at_300_K_per_cm3": 1.3e+20, "valence_top_at": "zone-boundary point k = (1, 0, 0)", "distance_to_the_next_valence_band_eV": 0.0}, "structure": {"cell": {"a": 15.017, "b": 5.59, "c": 9.718}, "sites": [["Ca", "8f", 0, 0.1363, 0.1575], ["Ca", "16g", 0.1807, 0.1477, 0.8648], ["Ga", "8d", 0.4104, 0, 0], ["N", "8f", 0, 0.2113, 0.4034], ["N", "16g", 0.1588, 0.2176, 0.6183]], "relaxed_in": "r²SCAN", "starting_structure": "a calculated one from the Alexandria database"}, "ground_state": {"method": "r²SCAN", "program": "dft", "energy_above_hull_meV_per_atom": 61, "magnetic_order": "none"}, "notes_on_the_results": {"notes": ["The remaining notes are on the crystal's structure and ground state.", "The crystal lies 61 meV per atom above another structure of this formula, one from the Materials Project in space group P6_3/m."]}, "run_times": {"this_property": ["r²SCAN single point with band energies, 5 runs (28 atoms, 24 k-points): from 29 s (bands at 28 k-points) to 91 s (bands at 320 k-points) on 16 vCPUs (Intel Xeon), summing to 4.5 min.", "r²SCAN single point with band energies (28 atoms, 24 k-points, bands at 9 k-points): 29 s on 4 vCPUs (Intel Xeon).", "BoltzTraP2, band interpolation and Boltzmann transport (28 atoms, 11 bands, 427 irreducible k-points): 14 s on 4 vCPUs (AMD EPYC).", "Together these used 74 vCPU-minutes."]}}